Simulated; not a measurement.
{"formula": "HgBeSe2", "space_group": "Pna2_1", "property": "point defect", "of": {"defect": "Pm on Hg's site"}, "method": {"name": "HSE06 supercell at one k-point, with the atoms held where r²SCAN left them after a search in PBEsol, and corrected for its size, with the 4f electrons of Pm held in the core, as many as Pm³⁺ has", "program": "VASP 6.6.1, with our DFT code for the band gap and the permittivities, and pydefect 0.10.1 for the correction", "known_error": "This sort of defect wasn't checked systematically, but donors' levels deeper than 0.1 eV were 0.3 eV from measured ones on average, and anion vacancies' 0.5 eV; any level at which the 4f shell of Pm gains or loses an electron is missing, and so is any charge that needs one."}, "notes": ["Charges from +1 to −1 were calculated, in a supercell of 48 atoms whose images lie 9.5 Å apart. There, at one mean-value k-point, away from Γ, VASP relaxed eleven defect structures with PBEsol, and then, with r²SCAN, the best at each charge that the defect held. A relaxation stops, often at its first step in the second functional, once it is predicted to gain under 4 meV more in the first or 8 meV in the second, and that gain is counted. One that runs out of steps may have up to 50 meV left. The size correction (after Kumagai and Oba) uses a static permittivity of 13.3 to 14.6 by axis.", "The 4f electrons of Pm are held in the core, so any band edge, level or trapping that they would bring is left out.", "Only the nearest neighbours are listed, so longer bonds may be left out.", "A shallow level's depth isn't the hybrid's own, since the model takes its mass and permittivity from the study in r²SCAN.", "The remaining notes are on the crystal's structure and ground state.", "The gap in r²SCAN is typically 20 to 30% too narrow, by our tests.", "With spin–orbit coupling a gap in r²SCAN is usually too narrow, so it needn't be nearer the real one than the gap without."], "values": {"host_band_gap_eV": 1.92, "stable_charges": [1, 0], "transition_levels": [{"charges": "+1/0", "above_valence_band_eV": 1.91, "below_conduction_band_eV": 0.01, "kind": "shallow donor"}]}, "structure": {"cell": {"a": 6.797, "b": 8.027, "c": 6.567}, "sites": [["Hg", "4a", 0.0879, 0.1249, 0], ["Be", "4a", 0.0712, 0.6256, 0.0068], ["Se", "4a", 0.0536, 0.5962, 0.6653], ["Se", "4a", 0.1103, 0.1527, 0.5978]], "relaxed_in": "r²SCAN", "starting_structure": "a calculated one from the Alexandria database"}, "ground_state": {"method": "r²SCAN", "program": "our DFT code", "energy_above_hull_meV_per_atom": 30, "magnetic_order": "none"}, "notes_on_the_results": {"notes": ["VASP then ran HSE06 on three of the defect's structures and on the perfect cell, with the atoms held. Those are the states that were stable in r²SCAN or might become so, and the hybrid hasn't tested any other charge. The valence-band top is the perfect cell's highest level, moved by r²SCAN's step from its k-point to the true top, and the gap of 1.9 eV is HSE06's by our DFT code. These values leave out spin–orbit coupling, which narrows the ground state's gap by 0.10 eV.", "As the Fermi level rises through the gap, the defect's charge goes from +1 to 0. (+1/0) is shallow: no deeper state of its electron was found, and a hydrogen-like model with a calculated band mass of 0.17 free-electron masses binds it by roughly 0.012 eV. No negative state was found to be stable in the gap (though the crossing (+1/−1) lies only 0.03 eV inside the conduction band).", "Counting from the valence-band top, the study from r²SCAN's energies, in the same gap, has (+1/−1) at 1.79 eV.", "At a charge of +1, it has 4 Se at 2.77 to 2.83 Å, where Hg had 4 Se at 2.66 to 2.68 Å."]}, "run_times": {"this_property": ["Our DFT code, r²SCAN single point (16 atoms, 36 k-points): 16 s on 4 vCPUs (AMD EPYC).", "Our DFT code, HSE06 single point (16 atoms, 54 k-points): 5.3 min on 16 vCPUs (Intel Xeon).", "Our DFT code, r²SCAN single point with band energies (16 atoms, 54 k-points, bands at 4 k-points): 27 s on 4 vCPUs (AMD EPYC).", "Our DFT code, r²SCAN DFPT Γ-point phonons, permittivity and Born charges with their ground state (16 atoms, 72 k-points, further k-points of its own for the field's response): 3.0 min on 16 vCPUs (AMD EPYC).", "pydefect, finite-size charge corrections, 20 runs: 2 to 4 s each on 4 vCPUs (AMD EPYC), summing to 55 s.", "Its runs, timed or not, include those on the perfect crystal, and the semilocal search for the defect's structures."]}}